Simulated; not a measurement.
{"formula": "BaSr2RhO5", "space_group": "Immm", "property": "magnetic ground state among collinear orders", "method": {"name": "r²SCAN", "program": "dft", "known_error": "On insulators without a U in our tests, it told rightly whether a magnet has a net moment or is an antiferromagnet in 124 of 135, missed measured ordered moments by 0.4 μB on average, and gave an order to 9 of 22 that really have none. Its competing phases and elements may have used one too. Put on one zero, their energies agreed within 0.13 meV per atom in nine of ten, but about one magnetic run in fifty ended in another state."}, "notes": ["The moments are spins alone, and a site's is that within a sphere whose radius is about 0.4 of its atom's shortest bond. That holds only a third to three quarters of a 4d or 5d ion's spin.", "A label such as O1 counts that element's sites, in the structure's order."], "caution": "Some of these results are doubtful; see the notes after them.", "values": {"magnetic_order": "antiferromagnetic", "kind_of_order_is_decided_in_this_method": true, "net_moment_μB_per_formula_unit": 0.0, "site_moments_μB": {"Rh": [0.42, -0.42], "O1": [0.3, -0.3, 0.0]}, "list_of_orders": [{"order": "the ground state's order (spins opposed in half of the Rh–Rh pairs at 3.83 Å, none at 5.99 Å and 1/4 at 6.90 Å)", "energy_meV_per_magnetic_atom": -1.5}, {"order": "parallel spins", "energy_meV_per_magnetic_atom": 0}, {"order": "spins opposed in none of the Rh–Rh pairs at 3.83 Å, none at 5.99 Å and all at 6.90 Å", "energy_meV_per_magnetic_atom": 0.6}, {"order": "spins opposed in none of the Rh–Rh pairs at 3.83 Å, all at 5.99 Å and half at 6.90 Å", "energy_meV_per_magnetic_atom": 2.3}]}, "structure": {"cell": {"a": 3.821, "b": 6, "c": 11.838}, "sites": [["Ba", "2a", 0, 0, 0], ["Sr", "4j", 0.5, 0, 0.2867], ["Rh", "2c", 0.5, 0.5, 0], ["O", "2d", 0.5, 0, 0.5], ["O", "8l", 0, 0.2356, 0.3728]], "relaxed_in": "r²SCAN", "starting_structure": "a calculated one, made by putting other elements into a structure from the Materials Project or the Crystallography Open Database and relaxing it with the learned potential PET-OMat"}, "ground_state": {"method": "r²SCAN", "program": "dft", "energy_above_hull_meV_per_atom": 0}, "notes_on_the_results": {"notes": ["By their coarse meshes of k-points, the list's energies can be several meV off.", "Spins are opposed in half of the Rh–Rh pairs at 3.82 Å. The spins form (101) layers 3.6 Å apart, two up and two down. The pairs that O bridges at over 140° are Rh–O–Rh at 3.82 Å (180°), half opposed.", "This is the lowest state found from seven collinear starts. The list's distances and energies, per Rh, are from rougher runs with fewer k-points, on the structure relaxed from parallel spins. With the two compared states relaxed and with the full k-points, this state lies 2.5 meV per Rh below parallel spins. The list leaves out the state without moments, which lies at +56.", "In its magnetic order, a distortion shifts atoms by up to 0.02 Å, which is averaged out in the structure that is given. Before that averaging, Rh has 6 O (1 at 1.89, 1 at 1.93 and 4 at 2.07 Å).", "Without a U, the gap in r²SCAN of a compound with moments on an open d shell can be several times too narrow.", "The ground state leaves out spin–orbit coupling, which is strong on Rh, and can change or remove the moments, and with them the order and any gap."]}}